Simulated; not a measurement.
{"title": "2 As (top layer) → As₂(g) + a dimer vacancy, at the two atoms of one dimer (bare As and bare As) on GaAs(001)-β2(2×4)", "sort": "desorption of a group V dimer", "process": "epitaxy on GaAs from the vapour, or its doping, pretreatment or contamination", "equation": "2 As (top layer) → As₂(g) + a dimer vacancy", "surface": "GaAs(001)-β2(2×4): two As dimers on top and one in a trench. It is clean. The site is the two atoms of one dimer (As and As), which are bare. That dimer is a top one.", "series": [{"series": "desorption of a group V dimer, as the reaction changes (crystal: GaAs; face: (001)-β2(2×4); cover of the other sites: none; site: the two atoms of one dimer)", "what_changes": "the reaction", "here": "2 As (top layer) → As₂(g) + a dimer vacancy, at the two atoms of one dimer (bare As and bare As)"}, {"series": "desorption of a group V dimer, as the crystal changes (reaction: 2 As (top layer) → As₂(g) + a dimer vacancy; face: (001)-β2(2×4); cover of the other sites: none; at the two atoms of one dimer (bare As and bare As))", "what_changes": "the crystal", "here": "GaAs"}, {"series": "desorption of a group V dimer, as the face changes (reaction: 2 As (top layer) → As₂(g) + a dimer vacancy; crystal: GaAs; cover of the other sites: none; at the two atoms of one dimer (bare As and bare As))", "what_changes": "the face", "here": "(001)-β2(2×4)"}, {"series": "desorption of a group V dimer, as the strain changes (reaction: 2 As (top layer) → As₂(g) + a dimer vacancy; crystal: GaAs; face: (001)-β2(2×4); cover of the other sites: none; at the two atoms of one dimer (bare As and bare As))", "what_changes": "the strain", "here": "none"}], "method": {"slab": "The slab has 7 atomic layers, and was built at the bulk's r²SCAN+rVV10 lattice constants. Its lowest two layers are held, as is the underside's ending of H on three dangling bonds in four. The top's reconstruction and cover were chosen, and weren't tested against others. For this record DFT relaxed all but the 56 held atoms of the slab's 124 (Ga₄₄As₅₆H₂₄), in a periodic cell of 15.97 by 15.97 Å at 90° (2.55 nm²) that is 25 Å high.", "dft": "Plane-wave PAW DFT in our DFT code, with a cutoff of 510 eV (around which the plane waves fade out), the single k-point (0.25, 0.25), Gaussian smearing of 0.02 eV and a dipole correction. Each gas is one molecule in a box, at the same cutoff. Structures were converged on r²SCAN+rVV10's own forces, to 0.03 eV/Å unless a doubt says otherwise, by our optimiser, in which a learned potential only chooses the next point. Each energy is then a single point with a search for lower electronic states, magnetic ones included. The values in HSE06-D3(BJ), rev-vdW-DF2, RPBE and ωB97M-V are such single points on r²SCAN+rVV10's structures, and not those methods' own minima or saddles. RPBE has no dispersion term, so can put a state that dispersion binds, as it does a large adsorbed molecule, far too high.", "search": "Paths were searched with the potential PET-MAD (PET-MAD-S 1.6, learned from r²SCAN without spin), with D3(BJ) added. From 1 choice of reacting atoms it relaxed 283 poses with the bonds half made, tried to climb from 3 of them to saddles, and drove the bonds from 30 other starts, and found 8 paths, repeats included. 2 of the lowest paths were then tried in DFT. The record gives one that runs downhill from the gas if there is one, and otherwise the lowest, preferring those without side reactions. A lower path, or another reaction altogether, may exist.", "zero_point_terms": "They are harmonic, from the vibrations of 14 atoms at and around the reacting bonds, with all the others held. Each is for r²SCAN+rVV10's own states, and needn't suit a method whose value is between others.", "warnings": "The optimiser's points go through the program's interface for dynamics, which can warn of a trajectory's energy whenever the search jumps to an unrelated structure. A real change of electronic state at a given structure shows against its single point, and is then listed as a doubt."}, "known_errors": ["This sort of step hasn't been checked against measurements. Where 17 of our saddles' energies from the gas were set against experiments, mostly for small molecules on silicon and metals, r²SCAN+rVV10 was off by 0.38 eV on average (70% of their mean size), and too low in 16. On the same structures the error was 0.30 eV (55%) in rev-vdW-DF2, 0.28 eV (51%) in RPBE.", "In 94 random steps of this kind, a second search with two to four times the tries found a path more than 0.1 eV lower, or one with no barrier, in 6, where barriers averaged 1.0 eV. Six slower ones hadn't ended, and neither search can find a mechanism that wasn't among its routes.", "On our structures, mostly of non-metals, VASP's single points repeated 133 of r²SCAN+rVV10's barriers to 0.008 eV on average (1% of their mean size), and 159 reaction energies to 0.012 eV (1%). A finer k-mesh moved such values by under 0.01 eV on average (under 1%), and by 0.17 eV at most.", "Energies are electronic ones, extrapolated to no smearing, with no zero-point, thermal or entropy terms and no spin–orbit coupling. They hold for this slab and coverage, and the slab's size wasn't varied for this case."], "doubts": ["The two atoms are the first to leave a perfect layer, and leave a vacancy in it. So these values needn't be those that are measured as a whole layer desorbs."], "reacting_bonds": {"site_and_mechanism": "the two atoms leave together", "bonds_to_break": ["As4–Ga13", "As4–Ga14", "As6–Ga17", "As6–Ga16"]}, "outcome": "No saddle was found. The atoms were dragged into the product's bonding, and fell out of it when they were let go. So as far as it was followed, the step needs only the rise to the products apart. The rest of the way to the gas wasn't calculated.", "values": [{"quantity": "rise with no saddle", "definition": "The energy of the products apart less that of the surface before the step. r²SCAN+rVV10 found no saddle on the way. The other methods didn't test for one.", "eV": {"r²SCAN+rVV10": 3.56, "HSE06-D3(BJ)": 3.94, "rev-vdW-DF2": 3.03, "RPBE": 2.42, "ωB97M-V": 3.5}, "agreement": "The slab's 4 methods with dispersion span 0.91 eV, or 26% of r²SCAN+rVV10's value.", "zero_point_term_to_add_eV": {"r²SCAN+rVV10": -0.04}}, {"quantity": "reaction energy", "definition": "The energy of the products apart less that of the surface before the step. It's negative where the step releases energy. The surface after is the lowest of 2 relaxed forms.", "eV": {"r²SCAN+rVV10": 3.56, "HSE06-D3(BJ)": 3.94, "rev-vdW-DF2": 3.03, "RPBE": 2.42, "ωB97M-V": 3.5}, "agreement": "The slab's 4 methods with dispersion agree on the sign, and span 0.91 eV, or 26% of r²SCAN+rVV10's value. RPBE, without dispersion, has the same sign as r²SCAN+rVV10.", "zero_point_term_to_add_eV": {"r²SCAN+rVV10": -0.04}}], "states": {"about": "All of these are r²SCAN+rVV10's, unless a key names another method. An atom's number is its place in the cell, and a bonded neighbour is any atom within about 1.3 times the sum of the covalent radii, which at a saddle can be a mere contact. Energies count from the surface before the step, with any arriving gas far away. Bader's charges are left out where their basins were doubtful, and on a slab with covalent bonds between like atoms, where their signs can mislead. Löwdin's are on another scale, and are too positive by the electrons that their orbitals miss, as their mean shows. A slab's gap and edges are those of the whole thin slab at its k-points, surface states and underside included, so they aren't the material's own. Those points omit Γ, so they can overstate even the slab's gap, and serve only to compare states. Where a molecule has no bound empty level, its LUMO is a state of its box. The dipole is the whole cell's, and is positive where its positive end is on top.", "in_order": [{"state": "the surface before the step", "is": "a minimum", "energy_eV": 0.0, "lengths_Å": {"As4–Ga13": 2.52, "As4–Ga14": 2.39, "As6–Ga17": 2.39, "As6–Ga16": 2.52}, "bonded_neighbours_Å": {"As4": "Ga14 2.39, Ga13 2.52, As6 2.51", "As6": "Ga17 2.39, Ga16 2.52, As4 2.51", "Ga13": "As30 2.43, As3 2.52, As4 2.52, As26 2.53", "Ga14": "As4 2.39, As31 2.41, As27 2.46", "Ga16": "As30 2.43, As5 2.52, As6 2.52, As34 2.53", "Ga17": "As6 2.39, As31 2.41, As35 2.46"}, "loewdin_charges_e": {"As4": -0.03, "As6": -0.03, "Ga13": 0.06, "Ga14": 0.23, "Ga16": 0.06, "Ga17": 0.23, "mean of all atoms": 0.03}, "gap_eV": {"r²SCAN+rVV10": 1.57, "HSE06-D3(BJ)": 2.01}, "band_edges_from_the_vacuum_eV": {"r²SCAN+rVV10": {"highest_filled": -5.35, "lowest_empty": -3.77}, "HSE06-D3(BJ)": {"highest_filled": -5.56, "lowest_empty": -3.55}}, "dipole_e_Å": -0.84}, {"state": "the path's start", "is": "a minimum", "energy_eV": 0.0, "lengths_Å": {"As4–Ga13": 2.52, "As4–Ga14": 2.39, "As6–Ga17": 2.38, "As6–Ga16": 2.52}}, {"state": "the path's end", "is": "no minimum, but the point to which the atoms were dragged", "energy_eV": 3.28, "lengths_Å": {"As4–Ga13": 4.53, "As4–Ga14": 4.3, "As6–Ga17": 4.16, "As6–Ga16": 4.98}, "other_bonds_since_the_reactants": "Ga13–Ga14 and Ga16–Ga17 formed"}, {"state": "the surface after the step", "is": "a minimum", "bonded_neighbours_Å": {"Ga13": "As30 2.44, As26 2.50, As3 2.50, Ga14 2.56", "Ga14": "As31 2.49, As27 2.51, Ga13 2.56", "Ga16": "As30 2.44, As34 2.50, As5 2.50, Ga17 2.55", "Ga17": "As31 2.49, As35 2.50, Ga16 2.55"}, "loewdin_charges_e": {"Ga13": 0.01, "Ga14": 0.2, "Ga16": 0.01, "Ga17": 0.2, "mean of all atoms": 0.03}, "gap_eV": {"r²SCAN+rVV10": 1.4, "HSE06-D3(BJ)": 1.82}, "band_edges_from_the_vacuum_eV": {"r²SCAN+rVV10": {"highest_filled": -5.17, "lowest_empty": -3.77}, "HSE06-D3(BJ)": {"highest_filled": -5.36, "lowest_empty": -3.54}}, "dipole_e_Å": -0.62, "other_bonds_since_the_reactants": "Ga13–Ga14 and Ga16–Ga17 formed"}, {"state": "the leaving gas", "is": "a molecule of As₂", "bonded_neighbours_Å": {"As4": "As6 2.09", "As6": "As4 2.09"}, "loewdin_charges_e": {"As4": 0.06, "As6": 0.06, "mean of all atoms": 0.06}, "homo_lumo_gap_eV": {"r²SCAN+rVV10": 3.47, "HSE06-D3(BJ)": 4.03}}]}, "structures": {"about": "Positions in Å of the reacting groups and the atoms that hold them, with the vacuum along +z. The slab is periodic in its plane, so two bonded atoms may be printed a cell apart. The minima and saddles are r²SCAN+rVV10's.", "the path's start": "As3 4.13 6.73 15.60; As4 8.02 6.72 15.61; As5 4.13 9.24 15.61; As6 8.02 9.23 15.62; Ga13 6.08 6.19 14.10; Ga14 9.47 6.13 13.80; Ga16 6.08 9.78 14.10; Ga17 9.46 9.83 13.82; As26 6.06 3.99 12.84; As27 10.08 3.98 12.77; As30 6.09 7.98 12.46; As31 10.15 7.99 12.43; As34 6.06 11.98 12.84; As35 10.08 11.97 12.78", "the surface after the step": "As3 4.52 6.73 15.54; As5 4.53 9.24 15.55; Ga13 6.32 6.09 13.92; Ga14 8.87 6.02 13.72; Ga16 6.32 9.88 13.93; Ga17 8.87 9.95 13.73; As26 6.05 3.91 12.73; As27 10.06 4.01 12.81; As30 6.15 7.99 12.39; As31 10.00 7.99 12.70; As34 6.05 12.05 12.73; As35 10.06 11.95 12.80"}, "run_times": ["relaxations with the learned potential PET-MAD and D3(BJ) (124 atoms): 31 s on 8 vCPUs (AMD EPYC).", "search for the step's paths with the learned potential PET-MAD and D3(BJ), 2 runs (124 atoms): 1,819 to 3,565 s each on 16 vCPUs (AMD EPYC).", "r²SCAN+rVV10 relaxation in our DFT code, with the learned potential PET-MAD choosing the steps, 4 runs (122 to 124 atoms): 70 to 290 s each on 16 vCPUs (AMD EPYC).", "r²SCAN+rVV10 single point in our DFT code, with a search for lower electronic states, 7 runs (122 to 124 atoms): 188 to 446 s each on 16 vCPUs (AMD EPYC).", "r²SCAN+rVV10 search for saddles and their ends in our DFT code, with the learned potential PET-MAD choosing the steps, 2 runs (124 atoms): 4,553 to 12,597 s each on 16 vCPUs (AMD EPYC).", "search for the lowest product with the learned potential PET-MAD and D3(BJ) (124 atoms): 137 s on 16 vCPUs (AMD EPYC).", "r²SCAN+rVV10 relaxation of a molecule in our DFT code, with the learned potential PET-MAD choosing the steps, 2 runs (2 atoms): 15 to 16 s each on 8 vCPUs (AMD EPYC).", "r²SCAN+rVV10 single point of a molecule in our DFT code, with a search for lower electronic states, 2 runs (2 atoms): 31 to 33 s each on 8 vCPUs (AMD EPYC, Intel Xeon).", "rev-vdW-DF2 single point of a molecule in our DFT code, with a search for lower electronic states, 2 runs (2 atoms): 9 to 14 s each on 8 vCPUs (AMD EPYC).", "RPBE single point of a molecule in our DFT code, with a search for lower electronic states, 2 runs (2 atoms): 8 to 12 s each on 8 vCPUs (AMD EPYC).", "HSE06-D3(BJ) single point of a molecule in our DFT code, with a search for lower electronic states, 2 runs (2 atoms): 11 to 14 s each on 8 vCPUs (AMD EPYC, Intel Xeon).", "ωB97M-V single point of a molecule in our DFT code, with a search for lower electronic states, 2 runs (2 atoms): 43 to 47 s each on 8 vCPUs (AMD EPYC, Intel Xeon).", "rev-vdW-DF2 single point in our DFT code, with a search for lower electronic states, 3 runs (122 to 124 atoms): 120 to 155 s each on 16 vCPUs (AMD EPYC).", "RPBE single point in our DFT code, with a search for lower electronic states, 3 runs (122 to 124 atoms): 111 to 190 s each on 16 vCPUs (AMD EPYC).", "HSE06-D3(BJ) single point in our DFT code, with a search for lower electronic states, 3 runs (122 to 124 atoms): 32 to 36 s each on one H200.", "ωB97M-V single point in our DFT code, with a search for lower electronic states (124 atoms): 102 s on one H100.", "ωB97M-V single point in our DFT code, with a search for lower electronic states, 2 runs (122 atoms): 100 to 107 s each on one H200.", "r²SCAN+rVV10 force constants by finite differences in our DFT code, 3 runs (122 to 124 atoms): 1,362 to 1,728 s each on 16 vCPUs (AMD EPYC).", "r²SCAN+rVV10 force constants by finite differences in our DFT code, 2 runs (2 atoms): 21 to 36 s each on 8 vCPUs (AMD EPYC)."]}